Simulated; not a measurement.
{"formula": "Ba2MnNbO6", "space_group": "I4/mmm", "property": "magnetocrystalline anisotropy and orbital moments", "method": {"name": "r²SCAN with spin–orbit coupling, in the projected form, by second variation", "program": "dft", "known_error": "Our tests hardly cover such a crystal, and so don't give its error. r²SCAN has no unique form for spins that can tilt. On 60 random magnets with small cells, in the DFT code but with older PAW data and coarser k-meshes, the spin–orbit part in its multicollinear form, which we trust less, differed from the projected form's by a median of 21%, and had the other sign for 6. In the projected form, second variation came within 10% of self-consistent runs for 56 of the 58 of those that had both."}, "notes": ["These values belong to the calculated collinear order, which may well not be the real one, and another order would have others.", "None of the insulators with first-row d³ or high-spin d⁵ ions that we set against measurement had a measured anisotropy over 0.3 meV per magnetic atom. Where the calculated one was larger, PBE and r²SCAN have differed by as much as a factor of two or three.", "An element's sites are numbered as they come in the structure.", "The remaining notes are on the crystal's structure and ground state.", "In our tests on oxides, the gap in r²SCAN with a U missed measured ones by 0.5 eV on average, and was about as often too wide as too narrow.", "r²SCAN+U can choose the wrong magnetic order, or give one to a crystal that really has none.", "With a U, an order of the d orbitals can distort a crystal far more than it really does."], "caution": "Some of these results are doubtful; see the notes after them.", "values": {"anisotropy_constant_MJ_per_m3": 0.91, "anisotropy_energy_meV_per_magnetic_atom": 0.76, "easy_axis": "c", "direction_is_clear_of_the_known_error": null, "orbital_moments_μB": {"spins along c": {"Mn": -0.024}, "spins along [1 −1 0]": {"Mn": -0.003}}}, "structure": {"cell": {"a": 5.599, "c": 8.59}, "sites": [["Ba", "4d", 0, 0.5, 0.25], ["Mn", "2a", 0, 0, 0], ["Nb", "2b", 0, 0, 0.5], ["O", "4e", 0, 0, 0.2709], ["O", "8h", 0.2457, 0.2457, 0]], "relaxed_in": "r²SCAN+U (U = 1.7 eV on Mn)", "starting_structure": "a calculated one from the Materials Project"}, "ground_state": {"method": "r²SCAN+U", "program": "dft", "energy_above_hull_meV_per_atom": 1, "magnetic_order": "antiferromagnetic"}, "notes_on_the_results": {"notes": ["In the calculated order, spins are opposed in all of the Mn–Mn pairs at 5.60 Å and in half at 5.84 Å. The real crystal's pattern can be another.", "These values may be far off, even in sign, since it is an insulator whose Mn has 4 of one spin's d orbitals, and none of the other's, over 80% full.", "Spin–orbit coupling is added to the collinear state by second variation. In r²SCAN the spin moments within atomic spheres are Mn ±3.26, O1 ±0.06 μB. This calculation leaves out the U, so its moments and gap differ from the ground state's. Without spin–orbit coupling, and on a rough k-mesh, the gap is about 0.8 eV.", "The easiest direction comes out as c. Spins along [1 −1 0] cost 0.76 meV per magnetic atom more, and along [110], the hardest, 0.77. The barrier between the first two is K = 0.91 MJ/m³.", "In meV per magnetic atom, the energy along [1 −1 0] less that along c is made of +0.74 from spin–orbit coupling in second variation and +0.02 from the dipolar fields between the atoms (without a sample's shape). Half the change in each element's spin–orbit energy is Ba +0.00, Mn +0.74, Nb +0.03, O −0.03. That splits what two elements cause together equally between them, and would add up to the first part if second order were exact.", "Orbital moments are means over a site's atoms, projected on orthogonalised (Löwdin) atomic orbitals, in second variation, and positive where parallel to the atom's spin.", "The dipolar part is summed over the spin density of the run without spin–orbit coupling. It leaves out each atom's field on itself, taking an atom to be all the points that lie nearest to it. With touching spheres as the atoms, it would be +0.04 meV per magnetic atom, in place of +0.02.", "In its projected form, r²SCAN sees the spin density only along the direction that is being tested, so a tilt of the spins away from that direction has no exchange field.", "The finest k-mesh has 480 points, with a smearing of 0.05 eV. The directions are compared by their free energies at that smearing. The PAW data and the cutoff, of 594 eV, are the defaults of the DFT code.", "The anisotropy is for 0 K, and includes the dipolar energy. We haven't tested the orbital moments against measurements. The anisotropy belongs to the distorted crystal, and can be quite different in space group Fm-3m, with which the relaxation began.", "The remaining notes are on the crystal's structure and ground state.", "The crystal's relaxation began in space group Fm-3m with 10 atoms in the primitive cell, and didn't keep that symmetry."]}, "run_times": {"this_property": ["r²SCAN single point (20 atoms, 60 k-points, spin-polarised): 31 s on 8 vCPUs (Intel Xeon).", "NumPy and SciPy, dipolar sum over the spin density: 12 s on 8 vCPUs (Intel Xeon).", "r²SCAN single point with force-theorem magnetic anisotropy, continued from the converged state (20 atoms, 60 k-points, 480-point k-mesh for the non-self-consistent bands, spin-polarised): 10 min on 8 vCPUs (Intel Xeon).", "Together these used 88 vCPU-minutes."]}}